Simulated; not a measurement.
{"formula": "RbAu2Pb2", "space_group": "C2/m", "property": "electric field gradients and quadrupole couplings", "method": {"name": "r²SCAN", "program": "dft", "known_error": "These runs use's own PAW data, which differ from the ground state's."}, "notes": ["The gradients are for atoms at rest. Vzz is the tensor's principal value of largest size. A coupling is the size of eQVzz/h, for the isotope's tabulated quadrupole moment Q (Stone, IAEA, INDC(NDS)-0833, 2021).", "Spin–orbit coupling is left out, which can move the gradients at and beside Au and Pb. In our tests it moved some heavy elements' by next to nothing, and Bi's in Bi₂Se₃ by over half.", "We haven't compared a gradient at Pb with measurement, so the known error doesn't cover it."], "caution": "Some of these results are doubtful; see the notes after them.", "values": {"sites": {"Rb": {"Vzz_1e21_V_per_m2": -4.97, "asymmetry": 0.41, "isotope": "87Rb", "quadrupole_coupling_size_MHz": 16.0, "highest_NQR_line_MHz": 8.25}, "Au": {"Vzz_1e21_V_per_m2": 29.9, "asymmetry": 0.25, "Vzz_axis": "at 87° to its shortest bond (to Au)", "isotope": "197Au", "quadrupole_coupling_size_MHz": 395, "highest_NQR_line_MHz": 200}, "Pb": {"Vzz_1e21_V_per_m2": 21.1, "asymmetry": 0.83}}}, "structure": {"cell": {"a": 12.424, "b": 4.755, "c": 5.486, "beta": 107.54}, "sites": [["Rb", "2a", 0, 0, 0], ["Au", "4i", 0.2535, 0, 0.8564], ["Pb", "4i", 0.3421, 0, 0.4243]], "relaxed_in": "r²SCAN", "starting_structure": "a calculated one from the Open Quantum Materials Database"}, "ground_state": {"method": "r²SCAN", "program": "dft", "energy_above_hull_meV_per_atom": 0, "magnetic_order": "none"}, "notes_on_the_results": {"notes": ["By Löwdin's projections in the DFT code, Au's d orbitals hold 9.72 electrons, and dxy + dx²−y² − (dxz + dyz)/2 − dz² is −0.08, with z along the axis of Vzz. These counts move charge from anions to cations, so they compare only between sites with like neighbours, and to about 0.03 electron. A positive imbalance makes Vzz more positive, but uneven p orbitals, which aren't counted, often outweigh it.", "The gradient at Au is less sure than the known error says. Those of linear gold(I) were 11 to 38% too small, and those of square-planar gold(III) up to 1.9 mm/s off, most of all where the measured one is near zero.", "At Rb and Pb, a coarser mesh of k-points may change the gradient by up to a quarter, or by 0.04 × 10²¹ V/m² where it is small.", "Where the asymmetry is near 1, Vzz's sign and axis say little."]}, "run_times": {"this_property": ["r²SCAN single point with electric field gradients (5 atoms, 2,808 k-points): 2.6 min on 4 vCPUs (Intel Xeon).", "r²SCAN single point with electric field gradients on a coarser k-mesh as a check (5 atoms, 1,296 k-points): 26 s on 4 vCPUs (Intel Xeon).", "r²SCAN single point (5 atoms, 588 k-points): 11 s on 4 vCPUs (AMD EPYC).", "Together these used 13 vCPU-minutes."]}}